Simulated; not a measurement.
{"formula": "ZrTi2InC", "space_group": "P4/mmm", "property": "plasma frequency and Fermi velocity", "method": {"name": "r²SCAN", "program": "The DFT code and BoltzTraP2 26.3.1", "known_error": "In our tests on 28 metals, its plasma frequencies missed the measured ones by 13% in the median and were mostly too high, most of all in the magnets Fe and FeSn, at 1.7 and 2.6 times the measured."}, "notes": ["BoltzTraP2 interpolated the bands from 231 irreducible k-points. The sums over the Fermi surface are at 300 K, without spin–orbit coupling. The plasma frequency is Drude's, unscreened. All electrons are taken to have one mean free path λ, which isn't calculated. Correlations that make electrons heavier are left out.", "These are the figures of the magnetic order that is given, and can change much with that order."], "caution": "The crystal's structure or ground state is in some doubt; see the notes after the results.", "values": {"plasma_frequency_eV": 2.87, "rms_fermi_velocity_1e5_m_per_s": 3.44, "resistivity_times_mean_free_path_1e-16_ohm_m2": 21.4, "lowest_plasma_frequency_eV": 2.85, "highest_plasma_frequency_eV": 2.91, "resistivity_times_mean_free_path_along_best_axis_1e-16_ohm_m2": 21.0, "resistivity_times_mean_free_path_along_worst_axis_1e-16_ohm_m2": 22.3, "spin_polarisation_of_current_percent": -47}, "structure": {"cell": {"a": 4.25, "c": 4.585}, "sites": [["Zr", "1a", 0, 0, 0], ["Ti", "2e", 0, 0.5, 0.5], ["In", "1c", 0.5, 0.5, 0], ["C", "1b", 0, 0, 0.5]], "relaxed_in": "r²SCAN", "starting_structure": "a calculated one from the Alexandria database"}, "ground_state": {"method": "r²SCAN", "program": "dft", "energy_above_hull_meV_per_atom": 27, "magnetic_order": "ferromagnetic", "kind_of_order_is_decided_in_this_method": false}, "notes_on_the_results": {"notes": ["The plasma frequency is 2.85 eV in the ab plane and 2.91 along c, with a root mean square of 2.87.", "The resistivity times λ is 21.0 × 10⁻¹⁶ Ω m² in the ab plane and 22.3 along c, with a harmonic mean of 21.4.", "The mean plasma frequency is 1.47 eV for the majority spin and 2.47 eV for the minority spin, which add in squares. In these sums the two spins have 0.19 and 0.25 states per eV and atom, with root-mean-square velocities of 2.69 and 3.91 × 10⁵ m/s. With one relaxation time, the current's spin polarisation is 47%, in favour of the minority spin.", "The remaining notes are on the crystal's structure and ground state.", "The magnetic order is undecided, since the lowest states are too close to rank with confidence. DFT often gives a metal weak moments that the real one lacks, so this one's may not be real."]}, "run_times": {"this_property": ["r²SCAN single point with band energies (5 atoms, 1,024 k-points, bands at 100 k-points, spin-polarised): 21 s on 4 vCPUs (AMD EPYC).", "r²SCAN single point with band energies, 2 runs (5 atoms, 1,024 k-points, spin-polarised): 12 s (bands at 231 k-points) and 14 s (bands at 320 k-points) on 16 vCPUs.", "BoltzTraP2, band interpolation and Boltzmann transport, 2 runs (5 atoms, 6 bands): 4 s (100 irreducible k-points) and 5 s (231 irreducible k-points) on 4 vCPUs (Intel Xeon).", "Together these used 8.9 vCPU-minutes."]}}